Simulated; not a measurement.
{"material": "amorphous Si₈₂Y₁₈ oxide", "family": "silicate glasses and oxynitrides", "design": {"base": "Si", "second": "Y", "second_percent": 18, "third": null, "third_percent": 0, "fourth": null, "fourth_percent": 0, "nitrogen": 0}, "nominal_atomic_percent": {"O": 65.64, "Si": 28.18, "Y": 6.19}, "method": "The learned potential PET-MAD-S 1.6 cooled 6 melts of about 99 atoms (starting temperature 4100 to 4400 K) at 90 to 96 K/ps, with its pressure corrected to DFT's, to 45% of their starting temperature, and then to 300 K in a few ps. r²SCAN+rVV10 then relaxed each glass's atoms and volume at 0 K. Springs kept the hot anions from pairing. So fast a quench leaves more disorder than a real glass has, and the composition may really crystallise or unmix. VASP then calculated the cells in r²SCAN+rVV10 at one k-point, without spin. A cell counts as relaxed if no force is over 0.15 eV/Å. A learned potential proposes how the ions follow a strain or a field, and directions in which it slides are pinned. That can leave one cell's modulus a fifth too high. The moduli are Voigt's averages, an upper bound. Neighbours are counted within 1.32 times the cation's usual distance to its three nearest anions, and their means are over the cations. The mean bond length averages each kind of bond's median. The formation energy is from the elements' crystals and molecules, whose runs had their own cutoff and k-meshes, with no correction. The electrons' responses are plain r²SCAN's. The spectrum is of independent electrons on a finer mesh, with the empty bands raised by HSE06's shift. Tauc's line is fitted where α is 30,000 to 200,000 per cm, and no gap is given where it ends well below the cells' lowest transitions. The index is at 633 nm, from ε∞ in a finite field, with that spectrum's dispersion.", "check_against_measurements": {"summary": "Against measurements on dense films and bulk glasses of oxides and oxynitrides, this method's mean error, and its root-mean-square error in a change, were: density 1% low and 5% (45 cases); Young's modulus 18% low and 21% (29 cases); index 1% high and 3% (34 cases); dielectric constant κ 3% low and 37% (76 cases); Tauc gap 13% low and 23% (31 cases, and 1 with no value). Over amorphous materials of all sorts, they were 1% high and 2% for 50 bond lengths, and 1% high and 13% for 53 coordination numbers. No formation energy or thermal conductivity was compared.", "properties": {"density": {"bar": "met", "least_change_taken_as_resolved": "12%"}, "Young's modulus": {"bar": "missed, with an error in a change of 21% (23% among films), against a bar of 11% and 64% for predicting no change", "least_change_taken_as_resolved": "26%"}, "refractive index": {"bar": "missed, with an error in a change of 4.1% among films, against a bar of 3.5% and 19% for predicting no change", "least_change_taken_as_resolved": "7%"}, "dielectric constant κ": {"bar": "missed, with an error in a change of 37% (45% among films), against a bar of 15% and 90% for predicting no change", "least_change_taken_as_resolved": "57%"}, "Tauc gap": {"bar": "missed, with an error in a change of 23%, against a bar of 9% and 39% for predicting no change", "least_change_taken_as_resolved": "26%"}, "mean bond length": {"bar": "missed, with an error in a change of 2.7% among films, against a bar of 2% and 22% for predicting no change", "least_change_taken_as_resolved": "4%"}, "mean coordination number": {"bar": "missed, with an error in a change of 13% (15% among films), against a bar of 10% and 69% for predicting no change", "least_change_taken_as_resolved": "17%"}}}, "density_g_per_cm3": {"mean": 2.796, "standard_error": 0.022, "cells": 6}, "youngs_modulus_gpa": {"mean": 69.839, "standard_error": 1.325, "cells": 6}, "refractive_index": {"mean": 1.563, "standard_error": 0.004, "cells": 4}, "static_dielectric_constant": {"mean": 5.796, "standard_error": 0.078, "cells": 4}, "tauc_gap_ev": {"mean": 6.72, "standard_error": 0.062, "cells": 4}, "mean_coordination": {"mean": 4.319, "standard_error": 0.034, "cells": 6}, "mean_bond_length_angstrom": {"mean": 1.777, "standard_error": 0.01, "cells": 6}, "formation_energy_ev_per_atom": {"mean": -3.1, "standard_error": 0.002, "cells": 6}, "reuss_lower_bound_on_youngs_modulus_gpa": 57.771, "neighbours": {"O": {"Si": {"number": 1.728, "median_distance_angstrom": 1.623}, "Y": {"number": 0.531, "median_distance_angstrom": 2.277}}, "Si": {"O": {"number": 4.012, "median_distance_angstrom": 1.623}}, "Y": {"O": {"number": 5.75, "median_distance_angstrom": 2.277}}}, "spectrum": {"note": "Near and below the gap it includes the defect states that so fast a quench leaves.", "photon_energy_ev": [5.7, 6.2, 6.7, 7.2, 7.7, 8.2, 8.7, 9.2, 9.7], "epsilon_2": [0.0, 0.01, 0.032, 0.088, 0.306, 0.578, 0.989, 1.378, 1.524]}, "notes_on_the_results": {"remarks": ["HSE06's highest filled and lowest empty levels at Γ, which may be a defect's, lie 5.60, 5.97, 6.02, 5.99 eV apart in the cells. It puts the six levels on each side of the gap 1.18 eV further apart, on average, than r²SCAN does.", "Tauc's line is fitted to the cells' mean r²SCAN spectrum of independent electrons, raised by that much, where α is 30,000 to 200,000 cm⁻¹. α first reaches 10,000 cm⁻¹ at 6.95 eV and 100,000 cm⁻¹ at 8.00 eV.", "The cells' own indices are 1.566, 1.571, 1.563, 1.553, and those cells' mean density is 2.766 g/cm³."]}, "run_times": ["melt and quench on the learned potential PET-MAD-S 1.6 (with VASP's single points, to correct its pressure), 6 runs (99 atoms): 4,747 to 7,895 s each on 4 vCPUs (AMD EPYC, Intel Xeon).", "r²SCAN+rVV10 relaxation in VASP, 6 runs (99 atoms): 235 to 418 s each on 16 vCPUs (AMD EPYC, Intel Xeon).", "r²SCAN response to a field in VASP, 4 runs (99 atoms): 1,291 to 2,075 s each on 16 vCPUs (AMD EPYC).", "r²SCAN+rVV10 force constants in VASP, 4 runs (99 atoms): 417 to 764 s each on 16 vCPUs (AMD EPYC, Intel Xeon).", "r²SCAN+rVV10 elastic constants in VASP, 6 runs (99 atoms): 729 to 1,672 s each on 16 vCPUs (AMD EPYC).", "HSE06 levels in VASP, 4 runs (99 atoms): 176 to 235 s each on 16 vCPUs (AMD EPYC, Intel Xeon).", "r²SCAN optical spectrum in VASP, 4 runs (99 atoms): 383 to 813 s each on 16 vCPUs (AMD EPYC, Intel Xeon)."]}